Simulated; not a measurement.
{"formula": "MgPt3O6", "space_group": "Cmmm", "property": "quasiparticle band gap", "method": {"name": "G₀W₀ from r²SCAN, without phonons or spin–orbit coupling, but for the values that name the coupling", "program": "dft", "known_error": "In our tests on nine compounds of Fe, Co, Ni, Ru or Pt without moments, whose gaps are under 3 eV, G₀W₀ from r²SCAN missed the measured gap by 0.25 eV on average, and was usually too wide."}, "notes": ["For the gap with spin–orbit coupling, each band edge is moved as the coupling moves it in r²SCAN.", "The DFT code gives the quasiparticle levels, and our own scripts extrapolate them in plane waves and k-points and interpolate them onto a denser mesh of k-points.", "Coordinates of k are in the reciprocal axes of the conventional cell."], "caution": "Some of these results are doubtful; see the notes after them.", "values": {"band_gap_eV": 1.19, "gap_type": "indirect", "valence_top_at": "zone-boundary point k = (0, 1, 0.5)", "conduction_bottom_at": "near k = (0.13, 1, 0.35)", "least_direct_gap_eV": 1.27, "least_direct_gap_at": "zone-boundary point k = (0, 1, 0.5)", "numerical_error_eV": 0.06, "quasiparticle_weight_at_valence_top": 0.72, "quasiparticle_weight_at_conduction_bottom": 0.74, "gap_between_the_same_states_in_r²SCAN_eV": 0.61, "gap_between_the_same_states_with_bare_exchange_eV": 7.3, "band_gap_with_spin_orbit_eV": 1.15, "gap_type_with_spin_orbit": "indirect, but nearly direct", "least_direct_gap_with_spin_orbit_eV": 1.2}, "structure": {"cell": {"a": 7.095, "b": 9.909, "c": 3.187}, "sites": [["Mg", "2a", 0, 0, 0], ["Pt", "2b", 0.5, 0, 0], ["Pt", "4f", 0.25, 0.25, 0.5], ["O", "4j", 0, 0.1482, 0.5], ["O", "8p", 0.2129, 0.3727, 0]], "relaxed_in": "r²SCAN", "starting_structure": "a calculated one from the Materials Project"}, "ground_state": {"method": "r²SCAN", "program": "dft", "energy_above_hull_meV_per_atom": 0, "band_gap_eV": 0.54, "band_gap_with_spin_orbit_eV": 0.5, "magnetic_order": "none"}, "notes_on_the_results": {"notes": ["In r²SCAN the conduction-band bottom is at a point near k = (0, 0.56, 0.5), where G₀W₀'s band is too near its own bottom to tell which is lower.", "On 128 k-points, with the screening and the empty bands cut off at 100 eV, G₀W₀'s gap is an unconverged 1.19 eV. Extrapolating the mesh, from 64 and 128 points, changes that by 0.00 eV. Extrapolating the basis, by runs with harder PAW files and cutoffs of up to 260 eV on a coarser mesh, and by a remainder that is fitted to higher cutoffs in small cells, changes it by 0.00 eV. An edge lies between the mesh's points, where the correction is interpolated. The numerical error is about ±0.06 eV, mostly from the basis."]}, "run_times": {"this_property": ["G₀W₀@r²SCAN quasiparticle energies with their ground state, 4 runs (10 atoms): from 9 s (16 k-points, 304 bands, 100 eV screening cutoff) to 24 s (16 k-points, 589 bands, 165 eV screening cutoff) on 4 vCPUs (AMD EPYC), summing to 71 s.", "G₀W₀@r²SCAN quasiparticle energies with their ground state, 2 runs (10 atoms): 15 s (128 k-points, 304 bands, 100 eV screening cutoff) and 25 s (16 k-points, 1,116 bands, 260 eV screening cutoff) on 16 vCPUs (AMD EPYC).", "r²SCAN single point with band energies, 2 runs (10 atoms, 240 k-points): 7 s (bands at 3 k-points) and 11 s (bands at 27 k-points) on 4 vCPUs (AMD EPYC).", "r²SCAN+SOC single point with band energies (10 atoms, 144 k-points, with a search for the band edges over many further k-points): 9 s on 16 vCPUs (AMD EPYC).", "Together these used 19 vCPU-minutes."]}}